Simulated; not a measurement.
{"formula": "AlSb", "space_group": "F-43m", "property": "phonon-limited carrier mobility", "of": {"carriers": "holes"}, "method": {"name": "Iterated Boltzmann equation with all phonons and electron–phonon matrix elements in PBEsol at the structure given, dipoles and quadrupoles included, on bands that our own script fitted to HSE06's, with spin–orbit coupling in the bands but not in the permittivities", "program": "ABINIT 10.8.3, and our DFT code for HSE06's bands", "known_error": "It leaves out defects, dopants and two-phonon scattering, and in our tests on ten mobilities it gave 0.7 to 3.2 times the measured value, and typically 1.7 times."}, "notes": ["The remaining notes are on the crystal's structure and ground state.", "The gap in r²SCAN+rVV10 is typically 20 to 30% too narrow, by our tests.", "With spin–orbit coupling a gap in r²SCAN+rVV10 is usually too narrow, so it needn't be nearer the real one than the gap without."], "values": {"drift_mobility_300K_cm2_per_V_s": 530, "weighted_mobility_300K_cm2_per_V_s": 250, "diffusion_coefficient_300K_cm2_per_s": 14, "momentum_relaxation_time_300K_fs": 120, "acoustic_branches_share_of_resistance_to_nearest_5_percent": 30, "conductivity_mass_300K_in_electron_masses": 0.39, "density_of_states_mass_of_all_valleys_300K_in_electron_masses": 0.61, "effective_density_of_states_300K_1e19_per_cm3": 1.2, "modelled_seebeck_coefficient_at_1e18_per_cm3_300K_microvolt_per_K": 370, "modelled_highest_power_factor_300K_microwatt_per_cm_K2": 25, "electronic_permittivity": 10.5, "static_permittivity": 11.8, "highest_phonon_energy_meV": 42}, "structure": {"cell": {"a": 6.159}, "sites": [["Al", "4a", 0, 0, 0], ["Sb", "4c", 0.25, 0.25, 0.25]], "relaxed_in": "r²SCAN+rVV10", "starting_structure": "a measured one from the Crystallography Open Database"}, "measured": ["The measured static permittivity is 12.04, at room temperature, by infrared measurement (quoted by Young and Frederikse, Journal of Physical and Chemical Reference Data, 1973).", "The measured electronic permittivity is 10.24, at 300 K (quoted by Skelton et al., arXiv:2005.00277, 2020).", "The measured hole mobility is 450 cm²/(V s), at room temperature, by the Hall effect, on a single crystal (Lordi et al., Hard X-Ray and Gamma-Ray Detector Physics, 2007).", "A static permittivity can change greatly with temperature where a phonon is soft.", "Defects scatter too, so a real sample's value tends to lie below a perfect crystal's."], "ground_state": {"method": "r²SCAN+rVV10", "program": "our DFT code", "energy_above_hull_meV_per_atom": 0, "magnetic_order": "none"}, "notes_on_the_results": {"notes": ["The holes lie in one valley at Γ. The band nearest the gap holds 92% of the holes, and the next bands hold the rest.", "The permittivities are PBEsol's, with its gap widened by 0.64 eV, as much as HSE06 widens it between PBEsol's edges. 1/ε∞ − 1/ε₀, together with the polar phonons' energy, sets how strongly those of long wavelength scatter. At shorter wavelengths the scattering keeps more of PBEsol's own screening.", "The Seebeck coefficient and the power factor are from a model with these carriers alone, in which the conductivity is a power of the energy, fitted to the Boltzmann equation's solution. The power factor is the highest within the doping that the model covers, at about 10¹⁹ per cm³. The model leaves out scattering by dopants, screening by their carriers, and phonon drag. In our tests on 19 samples of seven crystals, within the doping that it covers, it gave 0.3 to 1.4 times the measured Seebeck coefficients, and typically 0.8 times. It gave 1.2 to 6 times four measured power factors. With a third as many wavevectors the power factor is 20% higher. On that mesh the mobility changes the other way, so the difference comes from the model's fitted exponent or the density-of-states mass.", "With PBEsol's own bands (conductivity mass 0.4 mₑ) and electronic permittivity (12.3), the mobility would be about the same. With a third as many wavevectors for the carriers, the mobility is 4% lower."]}, "run_times": {"this_property": ["ABINIT, PBEsol search for band valleys with its ground state (2 atoms, bands with spin–orbit coupling): 55 s on 32 vCPUs (AMD EPYC).", "ABINIT, PBEsol DFPT electron–phonon coupling with its ground state and iterative Boltzmann mobilities (2 atoms, 4×4×4 q-mesh, k-meshes up to 66×66×66 near the band edge, bands with spin–orbit coupling): 7.5 min on 32 vCPUs (AMD EPYC)."]}}